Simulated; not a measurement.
{"formula": "Sc2ZnGa2", "space_group": "P4/mbm", "property": "plasma frequency and Fermi velocity", "method": {"name": "r²SCAN", "program": "The DFT code and BoltzTraP2 26.3.1", "known_error": "In our tests on 28 metals, its plasma frequencies missed the measured ones by 13% in the median and were mostly too high, most of all in the magnets Fe and FeSn, at 1.7 and 2.6 times the measured."}, "notes": ["BoltzTraP2 interpolated the bands from 726 irreducible k-points. The sums over the Fermi surface are at 300 K, without spin–orbit coupling. The plasma frequency is Drude's, unscreened. All electrons are taken to have one mean free path λ, which isn't calculated. Correlations that make electrons heavier are left out."], "structure": {"cell": {"a": 6.583, "c": 4.224}, "sites": [["Sc", "4g", 0.1686, 0.6686, 0], ["Zn", "2b", 0, 0, 0.5], ["Ga", "4h", 0.3643, 0.8643, 0.5]], "relaxed_in": "r²SCAN", "starting_structure": "a calculated one from the Open Quantum Materials Database"}, "values": {"plasma_frequency_eV": 3.87, "rms_fermi_velocity_1e5_m_per_s": 5.19, "resistivity_times_mean_free_path_1e-16_ohm_m2": 18.1, "lowest_plasma_frequency_eV": 3.46, "highest_plasma_frequency_eV": 4.05, "resistivity_times_mean_free_path_along_best_axis_1e-16_ohm_m2": 17.8, "resistivity_times_mean_free_path_along_worst_axis_1e-16_ohm_m2": 18.7}, "ground_state": {"method": "r²SCAN", "program": "dft", "energy_above_hull_meV_per_atom": 44, "magnetic_order": "none"}, "notes_on_the_results": {"notes": ["The plasma frequency is 4.05 eV in the ab plane and 3.46 along c, with a root mean square of 3.87. On their own k-mesh, these sums have 0.39 states per eV and atom at the Fermi level.", "The resistivity times λ is 17.8 × 10⁻¹⁶ Ω m² in the ab plane and 18.7 along c, with a harmonic mean of 18.1."]}, "run_times": {"this_property": ["r²SCAN single point with band energies (10 atoms, 250 k-points, bands at 54 k-points): 17 s on 4 vCPUs (AMD EPYC).", "r²SCAN single point with band energies, 6 runs (10 atoms, 250 k-points): from 9 s (bands at 120 k-points) to 24 s (bands at 726 k-points) on 16 vCPUs (AMD EPYC), summing to 85 s.", "BoltzTraP2, band interpolation and Boltzmann transport, 4 runs (10 atoms, 8 bands): from 5 s (54 irreducible k-points) to 8 s (726 irreducible k-points) on 4 vCPUs (Intel Xeon), summing to 24 s.", "Together these used 25 vCPU-minutes."]}}